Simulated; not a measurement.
{"formula": "Tl3PS4", "space_group": "Pnma", "property": "an insulator's quasiparticle gap, as photoemission measures it", "method": {"name": "G₀W₀, starting from the crystal as relaxed in r²SCAN+rVV10", "program": "dft", "settings": {"start": "HSE06"}, "as_run": ["G₀W₀ from HSE06, by the DFT code, on the structure that r²SCAN+rVV10 relaxed in the DFT code, with the screening's full dependence on frequency and without spin–orbit coupling or phonons."], "by_quantity": ["band gap, least direct gap: G₀W₀ from HSE06"], "in_general": "One step of many-body perturbation theory corrects a starting functional's band edges for screened exchange and correlation. Excitons, phonons and spin–orbit coupling, which usually lower absorption edges, are left out. Started from r²SCAN it averaged 0.1 eV above 24 simple solids' measured gaps, and started from HSE06 0.3, scattering by 0.2. From r²SCAN, shallow filled d levels left gaps too narrow, by 1.4 eV in CuCl and 0.5 in ZnO, probably partly because our basis is incomplete. The DFT code calculates the quasiparticle levels. Our own scripts extrapolate them in plane waves and k-points, interpolate the corrections onto the crystal's denser bands, and for heavy atoms may estimate spin–orbit coupling from its effect in r²SCAN."}, "notes": ["G₀W₀ from HSE06, by the DFT code, on the structure that r²SCAN+rVV10 relaxed in the DFT code, with the screening's full dependence on frequency and without spin–orbit coupling or phonons."], "caution": "Some of these results are doubtful; see the notes after them.", "values": {"band_gap_by_G₀W₀_from_HSE06_in_eV": 3.24, "least_direct_gap_by_G₀W₀_from_HSE06_in_eV": 3.24, "excess_of_the_least_direct_gap_over_the_band_gap_by_G₀W₀_from_HSE06_in_eV": 0}, "structure": {"cell": {"a": 8.758, "b": 10.754, "c": 8.992}, "sites": [["Tl", "4c", 0.1172, 0.25, 0.1114], ["Tl", "8d", 0.0571, 0.5474, 0.3029], ["P", "4c", 0.2222, 0.25, 0.5284], ["S", "4c", 0.0068, 0.25, 0.4396], ["S", "4c", 0.2003, 0.25, 0.7576], ["S", "8d", 0.161, 0.5939, 0.9659]], "relaxed_in": "r²SCAN+rVV10", "starting_structure": "a measured one from the Crystallography Open Database"}, "notes_on_the_results": {"notes": ["Band gap by G₀W₀: 3.24 eV, direct, at a point near k = (0, 0, 0.17). Other k-points, in another valley or along a flat band, lie so near an edge in energy that whether the gap is direct is too close to tell. Taken at face value, the valence band is 0.12 eV lower at a point near k = (0, 0.17, 0.5) than at a point near k = (0, 0, 0.17), and the conduction band is 0.04 eV higher at the zone-boundary point k = (0.5, 0, 0) than at a point near k = (0, 0, 0.17). Here k is in the reciprocal axes of the conventional cell.", "In HSE06, G₀W₀'s two edge states lie 2.63 eV apart. With bare exact exchange in place of HSE06's exchange and correlation they would lie 7.6 eV apart, so screening takes back 4.4 eV. The quasiparticles' weights Z are 0.79 at the top and 0.81 at the bottom.", "Convergence: 8 k-points, with the screening and the empty bands cut off at 100 eV, give an unconverged 3.06 eV. Extrapolating the mesh, from 4 and 8 points, changes that by −0.01 eV. Extrapolating the basis, by runs with harder PAW files and cutoffs of up to 260 eV on a coarser mesh, from r²SCAN, and by a remainder that is fitted to higher cutoffs in small cells, changes it by +0.20 eV. An edge lies between the mesh's points, where the correction is interpolated. The numerical error is about ±0.06 eV, mostly from the basis.", "Spin–orbit coupling narrows r²SCAN's gap by 0.17 eV."], "on_the_method": {"caveats": ["An edge lies between the mesh's points, where the correction is interpolated. The numerical error is about ±0.06 eV, mostly from the basis."], "uncertainty_of_the_calculation": {"band gap": "0.06 eV"}}}, "run_times": {"this_calculation": ["G₀W₀@HSE06 quasiparticle energies with their ground state (32 atoms, 4 k-points, 2,059 bands, 100 eV screening cutoff): 3.4 min on 16 vCPUs (Intel Xeon).", "G₀W₀@HSE06 quasiparticle energies with their ground state (32 atoms, 2×2×2 k-mesh, 2,059 bands, 100 eV screening cutoff): 2.0 min on 60 vCPUs (AMD EPYC).", "G₀W₀@r²SCAN quasiparticle energies with their ground state (32 atoms, 1 k-point, 2,059 bands, 100 eV screening cutoff): 45 s on 4 vCPUs (AMD EPYC).", "G₀W₀@r²SCAN quasiparticle energies with their ground state (32 atoms, 1 k-point, 2,253 bands, 105 eV screening cutoff): 23 s on 16 vCPUs (AMD EPYC).", "G₀W₀@r²SCAN quasiparticle energies with their ground state, 2 runs (32 atoms, 1 k-point): 50 s (4,260 bands, 165 eV screening cutoff) and 2.5 min (8,247 bands, 260 eV screening cutoff) on 60 vCPUs (AMD EPYC).", "r²SCAN single point (32 atoms, 3×3×3 k-mesh): 20 s on 4 vCPUs (AMD EPYC).", "r²SCAN single point (32 atoms, 54 k-points): 8 s on 16 vCPUs (AMD EPYC).", "r²SCAN single point with band energies, 3 runs (32 atoms, 3×3×3 k-mesh): from 11 s (bands at 17 k-points) to 36 s (bands at 48 k-points) on 16 vCPUs, summing to 64 s.", "r²SCAN+SOC single point with band energies (32 atoms, 3×3×3 k-mesh, with a search for the band edges over many further k-points): 51 s on 16 vCPUs (AMD EPYC).", "Together these used 7.0 vCPU-hours."]}}